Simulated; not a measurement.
{"formula": "LaSc5In4", "space_group": "P4/mmm", "property": "plasma frequency and Fermi velocity", "method": {"name": "r²SCAN", "program": "The DFT code and BoltzTraP2 26.3.1", "known_error": "In our tests on 28 metals, its plasma frequencies missed the measured ones by 13% in the median and were mostly too high, most of all in the magnets Fe and FeSn, at 1.7 and 2.6 times the measured."}, "notes": ["BoltzTraP2 interpolated the bands from 220 irreducible k-points. The sums over the Fermi surface are at 300 K, without spin–orbit coupling. The plasma frequency is Drude's, unscreened. All electrons are taken to have one mean free path λ, which isn't calculated. Correlations that make electrons heavier are left out.", "These are the figures of the magnetic order that is given, and can change much with that order.", "The remaining notes are on the crystal's structure and ground state.", "r²SCAN can give a metal moments that are too large, or that the real one lacks, and can choose the wrong order."], "caution": "The crystal's structure or ground state is in some doubt; see the notes after the results.", "values": {"plasma_frequency_eV": 2.87, "rms_fermi_velocity_1e5_m_per_s": 4.06, "resistivity_times_mean_free_path_1e-16_ohm_m2": 27.5, "lowest_plasma_frequency_eV": 1.56, "highest_plasma_frequency_eV": 3.33, "resistivity_times_mean_free_path_along_best_axis_1e-16_ohm_m2": 21.7, "resistivity_times_mean_free_path_along_worst_axis_1e-16_ohm_m2": 59.3, "spin_polarisation_of_current_percent": -5}, "structure": {"cell": {"a": 3.356, "c": 21.193}, "sites": [["La", "1a", 0, 0, 0], ["Sc", "1d", 0.5, 0.5, 0.5], ["Sc", "2h", 0.5, 0.5, 0.121], ["Sc", "2h", 0.5, 0.5, 0.3088], ["In", "2g", 0, 0, 0.2132], ["In", "2g", 0, 0, 0.4041]], "relaxed_in": "r²SCAN", "starting_structure": "a calculated one from the Alexandria database"}, "ground_state": {"method": "r²SCAN", "program": "dft", "energy_above_hull_meV_per_atom": 111, "magnetic_order": "ferrimagnetic", "kind_of_order_is_decided_in_this_method": false}, "notes_on_the_results": {"notes": ["The plasma frequency is 3.33 eV in the ab plane and 1.56 along c, with a root mean square of 2.87.", "The resistivity times λ is 21.7 × 10⁻¹⁶ Ω m² in the ab plane and 59.3 along c, with a harmonic mean of 27.5.", "The mean plasma frequency is 1.97 eV for the majority spin and 2.08 eV for the minority spin, which add in squares. In these sums the two spins have 0.19 and 0.27 states per eV and atom, with root-mean-square velocities of 4.34 and 3.84 × 10⁵ m/s. With one relaxation time, the current's spin polarisation is 5%, in favour of the minority spin.", "The remaining notes are on the crystal's structure and ground state.", "In its magnetic order, a distortion shifts atoms by up to 0.03 Å, which is averaged out in the structure that is given."]}, "run_times": {"this_property": ["r²SCAN single point with band energies, 5 runs (10 atoms, 484 k-points, spin-polarised): from 26 s (bands at 56 k-points) to 76 s (bands at 320 k-points) on 16 vCPUs (AMD EPYC), summing to 4.1 min.", "BoltzTraP2, band interpolation and Boltzmann transport, 3 runs (10 atoms, 17 bands): from 6 s (56 irreducible k-points) to 8 s (220 irreducible k-points) on 4 vCPUs (AMD EPYC), summing to 22 s.", "Together these used 68 vCPU-minutes."]}}